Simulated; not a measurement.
{"formula": "Gd3S4", "space_group": "I-43d", "property": "magnetic moments under pressure", "method": {"name": "r²SCAN, from cells of slightly less and more volume with the shape and atoms relaxed, at 0 K", "program": "dft", "known_error": "In our tests of r²SCAN on three strongly magnetic metals, the net moment's fall with pressure was within 12% of the measured one in two of them, but three times too small in YFe₂, and in 29 crystals whose d ln m/d ln V was 1 or more, another meta-GGA found no magnetic order in half, and typically differed by a factor of two in the rest."}, "notes": ["Those differ slightly, which adds to the error of any difference between the runs, and can by itself fail a check.", "The remaining notes are on the crystal's structure and ground state.", "A real form can lie above another if it is made at high pressure or temperature. DFT can also misrank two forms, as r²SCAN puts rutile above anatase, and hcp Co above bcc.", "r²SCAN can choose the wrong magnetic order in a metal."], "caution": "Some of these results are doubtful; see the notes after them.", "values": {"log_moment_slope_with_log_volume": null, "hydrostatic_bulk_modulus_GPa": null}, "structure": {"cell": {"a": 8.402}, "sites": [["Gd", "12a", 0.375, 0, 0.25], ["S", "16c", 0.0717, 0.0717, 0.0717]], "relaxed_in": "r²SCAN", "starting_structure": "a calculated one from the Materials Project"}, "ground_state": {"method": "r²SCAN", "program": "dft", "energy_above_hull_meV_per_atom": 55, "magnetic_order": "antiferromagnetic", "kind_of_order_is_decided_in_this_method": false}, "notes_on_the_results": {"notes": ["Under pressure the cell has a strain that costs next to nothing, so no slope is given.", "Its elastic constants didn't settle whether the structure is mechanically stable, and these results are for it with its symmetry kept.", "The remaining notes are on the crystal's structure and ground state.", "Another structure of this formula, one built by analogy with a form of Lu₃S₄, in space group I4/mmm, lies 13 meV per atom below the crystal.", "The magnetic order is undecided, since the lowest states are too close to rank with confidence."]}, "run_times": {"this_property": ["r²SCAN relaxation in a fixed cell, 5 runs (28 atoms, 144 k-points, spin-polarised): from 33 min (8 steps) to 88 min (20 steps) on 16 vCPUs (AMD EPYC), summing to 4.5 h.", "r²SCAN relaxation in a fixed cell, 2 runs (28 atoms, 144 k-points, spin-polarised): 12 min (6 steps) and 21 min (12 steps) on 16 vCPUs (AMD EPYC).", "Together these used 80 vCPU-hours."]}}